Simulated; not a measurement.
{"formula": "Pd2Pt3B2", "space_group": "C2/m", "property": "orbital make-up of the electronic states", "method": {"name": "r²SCAN, with Löwdin's projections of the states", "program": "our DFT code", "known_error": "In our tests on 61 crystals, our DFT code and VASP agreed within 0.05 eV on a centre and 1 point on a share nine times in ten, but another choice of orbitals often changes a share by 10 to 60% of itself, and typically moves a centre by 0.1 eV, or by 0.3 for an early metal's d and 0.7 for a metal's p."}, "notes": ["Our DFT code projects the states on free atoms' orbitals, made orthogonal by Löwdin's method, and our own script averages over energy, so counts and shares are approximate.", "A shell's centre is the mean energy of the middle 80% of its filled states, over all its element's atoms, and its marks are the means around their 10% and 90% points. Its count includes its share of the bonds, so a formally empty shell has one too.", "Energies are from the Fermi level, and states are counted down to −12 eV, or −17 for B 2p. A shell may have gaps between its marks, so its centre is a mean and needn't be a level. Weight in a distant band can pull a mark far out, and the centre too.", "Densities of states are of both spins, and are converged to about 5%, except beside narrow peaks and in dips. Those at the Fermi level are averaged over about 0.1 eV, so beside a steep edge they take in its tail.", "The rest of the states lies in shells that aren't named, such as most elements' outer s, or in no orbital, as between the atoms. Most metals' empty p shells aren't projected on, so their neighbours' counts and shares take in part of that weight.", "These states are calculated without spin–orbit coupling, which would split Pt 5d."], "values": {"filled_shells": {"Pd 4d": {"electrons_per_atom": 9.2, "centre_eV": -3.19, "lower_mark_eV": -5.8, "upper_mark_eV": -1.3}, "Pt 5d": {"electrons_per_atom": 8.9, "centre_eV": -3.91, "lower_mark_eV": -6.8, "upper_mark_eV": -1.2}, "B 2p": {"electrons_per_atom": 2.4, "centre_eV": -5.57, "lower_mark_eV": -8.0, "upper_mark_eV": -1.9}}, "states_at_the_fermi_level_per_eV_per_atom": 0.35, "mean_states_per_eV_per_atom_in_ranges_from_the_fermi_level": {"−1.5 to 0 eV": 0.68, "−0.3 to 0 eV": 0.36, "0 to 0.3 eV": 0.35, "0 to 1.5 eV": 0.31}, "shares_at_the_fermi_level_percent": {"Pt 5d": 42, "Pd 4d": 21, "B 2p": 19, "the rest": 19}, "states_at_the_fermi_level_per_eV_per_atom_of_its_element": {"Pd 4d": 0.25, "Pt 5d": 0.34, "B 2p": 0.23}}, "structure": {"cell": {"a": 9.311, "b": 2.845, "c": 7.326, "beta": 110.24}, "sites": [["Pd", "4i", 0.3187, 0, 0.2075], ["Pt", "2a", 0, 0, 0], ["Pt", "4i", 0.1059, 0, 0.4102], ["B", "4i", 0.3486, 0, 0.7765]], "relaxed_in": "r²SCAN", "starting_structure": "a calculated one from the Alexandria database"}, "ground_state": {"method": "r²SCAN", "program": "our DFT code", "energy_above_hull_meV_per_atom": 63, "magnetic_order": "none"}, "notes_on_the_results": {"notes": ["Within 1.5 eV of the Fermi level the density of states, per eV and atom and averaged over about 0.1 eV, is highest (1.24) at the lower end of that range. Within 1.5 eV of the Fermi level it is lowest (0.27) at +1.35 eV."]}, "run_times": {"this_property": ["Our DFT code, r²SCAN single point with density of states (7 atoms, 845 k-points, 5,760-point k-mesh for the density of states): 40 s on 16 vCPUs (Intel Xeon)."]}}